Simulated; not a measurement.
{"formula": "K3Sr2PaS6", "space_group": "C2/m", "property": "relaxed structure and formation energy", "method": {"name": "r²SCAN+rVV10", "program": "dft", "known_error": "On compounds of Pa to Cm in our tests, with or without rVV10, it missed over 50 measured formation enthalpies by 0.07 to 0.08 eV per atom and 147 volumes by 2.2% on average. Its competing phases and elements may have used any of our builds. Put on one zero, their energies agreed within 0.13 meV per atom in nine of ten, but about one magnetic run in fifty ended in another state."}, "notes": ["A learned potential took the relaxation's first steps, and DFT finished it. No distortion of lower symmetry was looked for, except any that an order of spins or orbitals brings, so the crystal may be unstable against one.", "The values with spin–orbit coupling rest on a further run, with no atom moved. All the others leave it out. With Pa to Cm we haven't tested the coupling's effect on the formation energy against measurement, and it can differ much between functionals and between programs.", "The hull is built from a list of measured and predicted phases of these elements, in the same method. Most of those were relaxed by a learned potential and then loosely by DFT, which in a few left the potential's cell as it was.", "In our tests the cohesive energies of Th to Cm missed by up to 1 eV per atom.", "A label such as K1 counts that element's sites, in the structure's order.", "Our list of phases has no other structure of this formula, so none was compared.", "Few compounds of Pa have been made, so a missing competing phase is likelier than usual.", "Protactinium has no stable isotope, so this crystal is radioactive.", "The gap in r²SCAN+rVV10 is typically 20 to 30% too narrow, by our tests.", "With spin–orbit coupling a gap in r²SCAN+rVV10 is usually too narrow, so it needn't be nearer the real one than the gap without."], "structure": {"cell": {"a": 7.319, "b": 12.659, "c": 7.633, "beta": 108.74}, "sites": [["K", "2a", 0, 0, 0], ["K", "4g", 0, 0.3279, 0], ["Sr", "4h", 0, 0.1662, 0.5], ["Pa", "2d", 0, 0.5, 0.5], ["S", "4i", 0.2699, 0, 0.7098], ["S", "8j", 0.2212, 0.3488, 0.7101]], "relaxed_in": "r²SCAN+rVV10", "before_relaxation": {"source": "a calculated one from the Alexandria database", "space_group": "C2/m", "cell": {"a": 7.389, "b": 12.789, "c": 7.751, "beta": 108.71}, "sites": [["K", "2a", 0, 0, 0], ["K", "4g", 0, 0.3299, 0], ["Sr", "4h", 0, 0.1665, 0.5], ["Pa", "2d", 0, 0.5, 0.5], ["S", "4i", 0.2695, 0, 0.7054], ["S", "8j", 0.2196, 0.3495, 0.7072]]}}, "values": {"formation_energy_eV_per_atom": -2.023, "energy_above_hull_meV_per_atom": 0, "cohesive_energy_eV_per_atom": 4.69, "band_gap_eV": 2.38, "gap_is_direct": true, "least_direct_gap_eV": 2.38, "density_g_per_cm3": 3.55, "volume_Å3_per_atom": 27.91, "magnetic_order": "none", "formation_energy_with_spin_orbit_eV_per_atom": -2.029, "band_gap_with_spin_orbit_eV": 2.26, "least_direct_gap_with_spin_orbit_eV": 2.26, "dimensions_of_bonding": 3, "is_polar": false, "nearest_neighbours_Å": {"Pa–S": 2.67, "Sr–S": 2.98, "K–S": 3.13}, "neighbours": {"K1": "6 S (4 at 3.13 and 2 at 3.41 Å) [KS₆ octahedron, angles 75 to 105°]", "K2": "6 S (2 at 3.14, 2 at 3.18 and 2 at 3.34 Å) [KS₆ octahedron, angles 74 to 100°]", "Sr": "6 S at 2.98 Å [SrS₆ octahedron, angles 78 to 97°]", "Pa": "6 S (2 at 2.67 and 4 at 2.68 Å) [PaS₆ octahedron]", "S1": "1 Pa at 2.67 Å, 2 Sr at 2.98 Å and 3 K (2 at 3.18 and 1 at 3.41 Å)", "S2": "1 Pa at 2.68 Å, 2 Sr at 2.98 Å and 3 K (1 at 3.13, 1 at 3.14 and 1 at 3.34 Å)"}, "lowest_mixture_of_other_formulas": [{"formula": "K3PaS4", "space_group": "P2/c", "share_of_atoms": 0.667, "formation_energy_eV_per_atom": -1.751, "structure_is_by_analogy": true}, {"formula": "SrS", "space_group": "Fm-3m", "share_of_atoms": 0.333, "formation_energy_eV_per_atom": -2.489, "structure_is_from": "the Materials Project"}], "energy_above_that_mixture_meV_per_atom": -26}, "notes_on_the_results": {"notes": ["Through its 6 S, Sr shares edges with 3 Sr and 3 Pa. Through its 6 S, Pa shares edges with 6 Sr. That count leaves out K.", "The formation energy is relative to bcc K, fcc Sr (ferromagnetic in r²SCAN+rVV10, unlike the real metal; the moments lower that metal by about 8 meV per Sr atom), tetragonal Pa and orthorhombic S₈.", "The relaxed crystal is itself among the listed phases, one from Alexandria.", "No moments survive from a start with parallel spins.", "The band gap is direct, at the zone-boundary point k = (0, 1, 0.5). The valence bands are as high at the zone-boundary point k = (0.5, 0.5, −0.5), to within 0.01 eV. Here k is in the reciprocal axes of the conventional cell."]}, "run_times": {"relaxation_and_ground_state": ["The learned potential PET-MAD, first guess at the structure, which DFT may not use (12 atoms): 10 s on 4 vCPUs (Intel Xeon).", "r²SCAN+rVV10 single point, 2 runs (12 atoms, 3×3×3 k-mesh): 6 s and 10 s (spin-polarised) on 4 vCPUs (AMD EPYC).", "r²SCAN+rVV10 single point (12 atoms, 5×5×5 k-mesh): 9 s on 16 vCPUs (AMD EPYC).", "r²SCAN+rVV10 relaxation (12 atoms, 3×3×3 k-mesh, 5 steps): 7 s on 16 vCPUs (AMD EPYC).", "r²SCAN+rVV10 single point with band energies (12 atoms, 30 k-points, bands at 78 k-points): 7 s on 16 vCPUs (AMD EPYC).", "r²SCAN+rVV10 single point with band energies, 2 runs (12 atoms, 30 k-points): 8 s (bands at 10 k-points) and 10 s (bands at 26 k-points) on 4 vCPUs (AMD EPYC).", "r²SCAN+rVV10+SOC single point with band energies, 2 runs (12 atoms, 3×3×3 k-mesh): 10 s (bands at 9 k-points) and 16 s (with a search for the band edges over many further k-points) on 16 vCPUs (AMD EPYC).", "Together these used 16 vCPU-minutes."]}}